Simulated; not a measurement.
{"formula": "Ba3YFe2O9", "space_group": "P-3m1", "property": "relaxed structure and formation energy", "method": {"name": "r²SCAN+U (U = 2.5 eV on Fe)", "program": "dft", "known_error": "On oxides and halides with a U in our tests, it missed measured formation enthalpies by 0.03 eV per atom and volumes by 1% on average. Its competing phases and elements may have used any of our builds. Put on one zero, their energies agreed within 0.13 meV per atom in nine of ten, but about one magnetic run in fifty ended in another state."}, "notes": ["A learned potential took the relaxation's first steps, and DFT finished it. No distortion of lower symmetry was looked for, except any that an order of spins or orbitals brings, so the crystal may be unstable against one.", "The hull is built from a list of measured and predicted phases of these elements, in the same method. Most of those were relaxed by a learned potential and then loosely by DFT, which in a few left the potential's cell as it was.", "The energies of the metals with a U, and of O₂, F₂ and Cl₂, each have a shift that is fitted to measured formation enthalpies.", "The states at the Fermi level are averaged over about 0.1 eV.", "A label such as Ba1 counts that element's sites, in the structure's order.", "The formation energy is relative to bcc Ba, hcp Y (ferromagnetic in r²SCAN, unlike the real metal; the moments lower that metal by about 40 meV per Y atom), Fe's fitted energy and O₂'s fitted energy.", "r²SCAN+U can choose the wrong magnetic order, or give one to a crystal that really has none."], "caution": "Some of these results are doubtful; see the notes after them.", "values": {"formation_energy_eV_per_atom": -2.504, "energy_above_hull_meV_per_atom": 50, "band_gap_eV": 0.0, "states_at_fermi_level_per_eV_per_atom": 0.16, "unenhanced_sommerfeld_coefficient_mJ_per_K2_per_mol_of_atoms": 0.38, "density_g_per_cm3": 6.21, "volume_Å3_per_atom": 13.48, "magnetic_order": "ferromagnetic", "kind_of_order_is_decided_in_this_method": true, "net_moment_μB_per_formula_unit": 7.0, "dimensions_of_bonding": 3, "is_polar": false, "nearest_neighbours_Å": {"Fe–O": 1.88, "Y–O": 2.21, "Ba–O": 2.8}, "neighbours": {"Ba1": "12 O (6 at 2.84 and 6 at 2.87 Å) [BaO₁₂ cuboctahedron]", "Ba2": "12 O (3 at 2.80, 6 at 2.88 and 3 at 3.01 Å) [BaO₁₂ cuboctahedron]", "Y": "6 O at 2.21 Å [YO₆ octahedron]", "Fe": "6 O (3 at 1.88 and 3 at 2.02 Å) [FeO₆ octahedron]", "O1": "2 Fe at 2.02 Å (180° apart) and 4 Ba (2 at 2.80 and 2 at 2.87 Å)", "O2": "1 Fe at 1.88 Å, 1 Y at 2.21 Å and 4 Ba (1 at 2.84, 2 at 2.88 and 1 at 3.01 Å)"}, "shortest_distances_of_other_pairs_Å": {"Ba–Fe": 3.42, "Ba–Y": 3.54}, "lowest_mixture_of_other_formulas": [{"formula": "BaYFeO4", "space_group": "Pnma", "share_of_atoms": 0.467, "formation_energy_eV_per_atom": -2.96, "structure_is_from": "the Materials Project"}, {"formula": "BaFeO3", "space_group": "R3m", "share_of_atoms": 0.333, "formation_energy_eV_per_atom": -2.208}, {"formula": "BaO2", "space_group": "I4/mmm", "share_of_atoms": 0.2, "formation_energy_eV_per_atom": -2.186, "structure_is_from": "the Materials Project"}], "energy_above_that_mixture_meV_per_atom": 50}, "structure": {"cell": {"a": 5.745, "c": 7.072}, "sites": [["Ba", "1a", 0, 0, 0], ["Ba", "2d", "1/3", "2/3", 0.3193], ["Y", "1b", 0, 0, 0.5], ["Fe", "2d", "1/3", "2/3", 0.836], ["O", "3e", 0.5, 0, 0], ["O", "6i", 0.1782, 0.8218, 0.6855]], "relaxed_in": "r²SCAN+U (U = 2.5 eV on Fe)", "before_relaxation": {"source": "a calculated one from the Alexandria database", "space_group": "P-3m1", "cell": {"a": 5.858, "c": 7.186}, "sites": [["Ba", "1a", 0, 0, 0], ["Ba", "2d", "1/3", "2/3", 0.3219], ["Y", "1b", 0, 0, 0.5], ["Fe", "2d", "1/3", "2/3", 0.8364], ["O", "3e", 0.5, 0, 0], ["O", "6i", 0.1767, 0.8233, 0.6838]]}}, "notes_on_the_results": {"notes": ["Through its 12 O, Ba1 shares faces with 6 Ba, 2 Y and 6 Fe, and corners with 12 Ba. Through its 12 O, Ba2 shares faces with 6 Ba, 3 Y and 5 Fe, and corners with 12 Ba. Through its 6 O, Y shares faces with 8 Ba, and corners with 6 Fe. Through its 6 O, Fe shares faces with 8 Ba, and corners with 3 Y and 3 Fe (Fe–O–Fe 180°).", "Another structure of this formula, one built by analogy with a form of Ba₃YRu₂O₉, in space group Cmc2_1, lies 48 meV per atom below the crystal. That structure has a formation energy of −2.552 eV per atom and 14.0 Å³ per atom, and is listed with 30 atoms in its primitive cell. On its own mesh of k-points, that structure's gap is 0.8 eV in r²SCAN+U (a full calculation may find another magnetic order, and a gap that differs by about 1 eV).", "The Fe ions lie on a symmetry axis and, by a rough count from the net moment, may have their d level partly filled, and no run started from a Jahn–Teller distortion that alternates from ion to ion. So r²SCAN+U could have missed a gap that needs such a distortion, or an order of the orbitals or charges.", "Occupations of the d shells' natural orbitals, out of 1 for each spin, with U = 2.5 eV on Fe: Fe, majority 1.00 × 3, 0.83 × 2 and minority 0.34 × 2, 0.17 × 3.", "The electrons with a U may settle in several states, and this is the lowest that a search found in this cell.", "The crystal comes out as a metal with its U, which suits insulators: a U favours moments, and an order of charges or orbitals that would open a gap can be missed."]}, "run_times": {"relaxation_and_ground_state": ["The learned potential PET-OMat, first guess at the structure, which DFT may not use (15 atoms): 9 s on 4 vCPUs (AMD EPYC).", "r²SCAN+U single point, 18 runs (15 atoms): from 12 s (100 k-points, light settings) to 69 s (4×4×4 k-mesh, spin-polarised) on 4 vCPUs (Intel Xeon), summing to 9.5 min.", "r²SCAN+U single point, 11 runs (spin-polarised): from 7 s (30 atoms, 50 k-points, light settings) to 97 s (30 atoms, 240 k-points) on 16 vCPUs, summing to 6.7 min.", "r²SCAN+U search for the lowest filling of the orbitals, 2 runs (15 atoms, 18 k-points, spin-polarised, light settings): 11 s to 2.5 min each on 4 vCPUs (Intel Xeon).", "r²SCAN+U relaxation, 5 runs (spin-polarised): from 28 s (15 atoms, 243 k-points, 6 steps) to 7.1 min (60 atoms, 144 k-points, 6 steps) on 16 vCPUs, summing to 13 min.", "r²SCAN+U single point with band energies, 2 runs (15 atoms, 576 k-points, spin-polarised): 40 s (bands at 28 k-points) and 43 s (bands at 131 k-points) on 16 vCPUs (Intel Xeon).", "Together these used 6.5 vCPU-hours."]}}